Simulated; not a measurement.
{"formula": "Ba4Cu6F19", "space_group": "I23", "property": "relaxed structure and formation energy", "method": {"name": "r²SCAN", "program": "dft", "known_error": "On oxides and halides in our tests, it missed measured formation enthalpies by 0.07 eV per atom and volumes by 1% on average. Its competing phases and elements may have used any of our builds. Put on one zero, their energies agreed within 0.13 meV per atom in nine of ten, but about one magnetic run in fifty ended in another state."}, "notes": ["A learned potential took the relaxation's first steps, and DFT finished it. No distortion of lower symmetry was looked for, except any that an order of spins or orbitals brings, so the crystal may be unstable against one.", "The hull is built from a list of measured and predicted phases of these elements, in the same method. Most of those were relaxed by a learned potential and then loosely by DFT, which in a few left the potential's cell as it was.", "In our tests the cohesive energies of 22 transition metals missed by 0.4 eV per atom on average, and a compound carries its elements' errors in proportion.", "The states at the Fermi level are averaged over about 0.1 eV.", "A label such as F1 counts that element's sites, in the structure's order.", "The formation energy is relative to bcc Ba, fcc Cu and F₂ molecules.", "Our list of phases has no other structure of this formula, so none was compared.", "Without a U, r²SCAN can turn an insulating oxide or halide with moments into a metal.", "r²SCAN can give a metal moments that are too large, or that the real one lacks, and can choose the wrong order."], "values": {"formation_energy_eV_per_atom": -2.781, "energy_above_hull_meV_per_atom": 21, "cohesive_energy_eV_per_atom": 4.44, "band_gap_eV": 0.0, "states_at_fermi_level_per_eV_per_atom": 0.24, "unenhanced_sommerfeld_coefficient_mJ_per_K2_per_mol_of_atoms": 0.56, "density_g_per_cm3": 5.15, "volume_Å3_per_atom": 14.36, "magnetic_order": "ferromagnetic", "kind_of_order_is_decided_in_this_method": true, "net_moment_μB_per_formula_unit": 5.0, "dimensions_of_bonding": 3, "is_polar": false, "nearest_neighbours_Å": {"Cu–F": 1.91, "Ba–F": 2.69}, "neighbours": {"Ba": "10 F at 2.69 to 2.81 Å", "Cu": "6 F (2 at 1.91, 2 at 2.11 and 2 at 2.15 Å) [CuF₆ octahedron, uneven bonds, angles 84 to 103°]", "F1": "4 Ba at 2.69 Å", "F2": "2 Cu at 2.15 Å (90° apart) and 2 Ba at 2.74 Å", "F3": "2 Cu at 1.91 and 2.11 Å (123° apart) and 2 Ba at 2.76 and 2.81 Å"}, "shortest_distances_of_other_pairs_Å": {"Cu–Cu": 3.04, "Ba–Cu": 3.51}, "lowest_mixture_of_other_formulas": [{"formula": "Ba6Cu11F34", "space_group": "P-1", "share_of_atoms": 0.769, "formation_energy_eV_per_atom": -2.689, "structure_is_from": "the Materials Project"}, {"formula": "Ba2CuF6", "space_group": "Cmce", "share_of_atoms": 0.213, "formation_energy_eV_per_atom": -3.434, "structure_is_from": "the Materials Project"}, {"formula": "Cu", "share_of_atoms": 0.017}], "energy_above_that_mixture_meV_per_atom": 21}, "structure": {"cell": {"a": 9.409}, "sites": [["Ba", "8c", 0.1654, 0.1654, 0.1654], ["Cu", "12e", 0.1614, 0.5, 0], ["F", "2a", 0, 0, 0], ["F", "12d", 0.3381, 0, 0], ["F", "24f", 0.0379, 0.3007, 0.6718]], "relaxed_in": "r²SCAN", "before_relaxation": {"source": "a calculated one from the Alexandria database", "space_group": "I23", "cell": {"a": 9.548}, "sites": [["Ba", "8c", 0.1658, 0.1658, 0.1658], ["Cu", "12e", 0.1589, 0.5, 0], ["F", "2a", 0, 0, 0], ["F", "12d", 0.336, 0, 0], ["F", "24f", 0.037, 0.2988, 0.6679]]}}, "notes_on_the_results": {"notes": ["Through its 10 F, Ba shares faces with 3 Cu, edges with 3 Ba and 3 Cu, and corners with 6 Ba and 3 Cu. Through its 6 F, Cu shares faces with 2 Ba, edges with 2 Ba and 1 Cu, and corners with 2 Ba and 4 Cu (Cu–F–Cu 123°).", "Its Fermi level lies about 0.2 eV above a gap of about 0.7 eV, with 1 electron between them for every 29 atoms."]}, "run_times": {"relaxation_and_ground_state": ["The learned potential PET-MAD, first guess at the structure, which DFT may not use (29 atoms): 13 s on 4 vCPUs (AMD EPYC).", "r²SCAN single point, 2 runs (29 atoms): 20 s (4×4×4 k-mesh, light settings) and 31 s (3×3×3 k-mesh, spin-polarised) on 4 vCPUs (Intel Xeon).", "r²SCAN single point, 13 runs (spin-polarised): from 6 s (29 atoms, 4×4×4 k-mesh, light settings) to 88 s (58 atoms, 108 k-points) on 16 vCPUs, summing to 7.1 min.", "r²SCAN relaxation (29 atoms, 5×5×5 k-mesh, spin-polarised, 6 steps): 29 s on 16 vCPUs (AMD EPYC).", "r²SCAN single point with band energies, 2 runs (29 atoms, 6×6×6 k-mesh, spin-polarised): 31 s (bands at 16 k-points) and 38 s (bands at 35 k-points) on 16 vCPUs (AMD EPYC).", "Together these used 2.4 vCPU-hours."]}}